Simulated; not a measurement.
{"formula": "CaLaIr", "space_group": "Pnma", "property": "electric field gradients and quadrupole couplings", "method": {"name": "r²SCAN", "program": "dft", "known_error": "These runs use's own PAW data, which differ from the ground state's."}, "notes": ["The gradients are for atoms at rest. Vzz is the tensor's principal value of largest size. A coupling is the size of eQVzz/h, for the isotope's tabulated quadrupole moment Q (Stone, IAEA, INDC(NDS)-0833, 2021).", "Spin–orbit coupling is left out, which can move the gradients at and beside Ir. In our tests it moved some heavy elements' by next to nothing, and Bi's in Bi₂Se₃ by over half."], "caution": "Some of these results are doubtful; see the notes after them.", "structure": {"cell": {"a": 8.145, "b": 4.486, "c": 8.797}, "sites": [["Ca", "4c", 0.0179, 0.25, 0.1647], ["La", "4c", 0.1606, 0.25, 0.573], ["Ir", "4c", 0.2754, 0.25, 0.8928]], "relaxed_in": "r²SCAN", "starting_structure": "a guess, made by putting other elements into another crystal's structure, and relaxing or resizing it with learned potentials"}, "values": {"sites": {"Ca": {"Vzz_1e21_V_per_m2": 0.98, "asymmetry": 0.93, "isotope": "43Ca", "quadrupole_coupling_size_MHz": 0.963, "highest_NQR_line_MHz": 0.187}, "La": {"Vzz_1e21_V_per_m2": -6.0, "asymmetry": 0.91, "isotope": "139La", "quadrupole_coupling_size_MHz": 29.9, "highest_NQR_line_MHz": 5.83}, "Ir": {"Vzz_1e21_V_per_m2": -37.2, "asymmetry": 0.01, "Vzz_axis": "at 86° to its shortest bond (to La)", "isotope": "191Ir", "quadrupole_coupling_size_MHz": 734, "highest_NQR_line_MHz": 367}}}, "ground_state": {"method": "r²SCAN", "program": "dft", "energy_above_hull_meV_per_atom": 16, "magnetic_order": "none"}, "notes_on_the_results": {"notes": ["Among the atoms of Ir, Vzz lies along 2 different directions.", "By Löwdin's projections in the DFT code, Ir's d orbitals hold 8.18 electrons, and dxy + dx²−y² − (dxz + dyz)/2 − dz² is −0.07, with z along the axis of Vzz. These counts move charge from anions to cations, so they compare only between sites with like neighbours, and to about 0.03 electron. A positive imbalance makes Vzz more positive, but uneven p orbitals, which aren't counted, often outweigh it.", "The gradient at Ir is less sure than the known error says.", "At Ca and La, a coarser mesh of k-points may change the gradient by up to a quarter, or by 0.04 × 10²¹ V/m² where it is small.", "Where the asymmetry is near 1, Vzz's sign and axis say little."]}, "run_times": {"this_property": ["r²SCAN single point with electric field gradients (12 atoms, 600 k-points): 1.7 min on 4 vCPUs (Intel Xeon).", "r²SCAN single point with electric field gradients on a coarser k-mesh as a check (12 atoms, 270 k-points): 62 s on 4 vCPUs (Intel Xeon).", "r²SCAN single point (12 atoms, 270 k-points): 16 s on 16 vCPUs (AMD EPYC).", "Together these used 15 vCPU-minutes."]}}